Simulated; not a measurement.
{"series": "recombinative desorption, as the site's atoms change (reaction: Cl* + H* → HCl(g); crystal: Ge; face: (111); cover of the other sites: H; site: two neighbouring top atoms)", "what_changes": "the site's atoms", "about": "These values are gathered from the members' own records, and the series may have further members that aren't given here. A pair of members is compared in the methods that have both. The methods disagree on it if two put it in opposite orders, each by more than any stated margin, and it's otherwise too close to tell if one is within that margin. Signs are counted likewise. A percentage is null where the mean size is within the margin. Agreement between methods doesn't show that they're right.", "quantities": [{"quantity": "the largest rise on the whole way from the reactants to the products, any desorption included, in eV", "methods_and_checks": ["Plane-wave PAW DFT on slabs in the DFT code, with no zero-point terms. A learned potential proposed the structures, r²SCAN+rVV10 converged them, and any other method is a single point on those. This sort of step missed our check against measurements. Against 6 measured barriers to the desorption of H₂ from Si, Ge and diamond, and of HCl and HBr from Ge, with zero-point terms added and the lowest of our mechanisms for each, r²SCAN+rVV10 was off by 0.33 eV on average (15% of their mean size), and too high in 4. On the same structures the error was 0.34 eV (15%) in HSE06-D3(BJ), 0.43 eV (19%) in rev-vdW-DF2, 0.49 eV (21%) in RPBE. Of 8 differences over 0.3 eV between those cases, r²SCAN+rVV10 had the right sign in 8, and was off by 0.63 eV (39%) on average. Most of the references rest on desorption peaks with an assumed prefactor, and are uncertain by about 15%. The largest misses, on diamond, are each for one mechanism. RPBE has no dispersion term, so can put a state that dispersion binds, as it does a large adsorbed molecule, far too high. The methods' agreement is therefore also counted without it."], "members": [{"member": "at two neighbouring top atoms (Ge–Cl and Ge–H)", "note": "No saddle was found.", "r²SCAN+rVV10": 2.4, "HSE06-D3(BJ)": 2.42, "rev-vdW-DF2": 1.95, "RPBE": 1.65}, {"member": "at two neighbouring top atoms (Ge–Cl and Sn–H)", "note": "No saddle was found. Its own record lists a doubt. One of its states has partly filled levels, and so no true spin state.", "r²SCAN+rVV10": 1.97, "HSE06-D3(BJ)": 2.01, "rev-vdW-DF2": 1.53, "RPBE": 1.21}], "agreement": {"margin": 0.03, "all methods but RPBE": {"on_each_member's_sign": {"agree": 2, "disagree": 0}, "on_each_pair's_order": {"agree": 1, "disagree": 0}}, "all methods": {"on_each_member's_sign": {"agree": 2, "disagree": 0}, "on_each_pair's_order": {"agree": 1, "disagree": 0}}, "HSE06-D3(BJ) against r²SCAN+rVV10": {"on_each_member's_sign": {"agree": 2, "disagree": 0}, "on_each_pair's_order": {"agree": 1, "disagree": 0}, "mean_difference": 0.03, "mean_absolute_difference_as_percent_of_the_mean_size": 1.4, "mean_absolute_difference_in_changes_between_members_as_percent_of_their_mean_size": 4.7}, "rev-vdW-DF2 against r²SCAN+rVV10": {"on_each_member's_sign": {"agree": 2, "disagree": 0}, "on_each_pair's_order": {"agree": 1, "disagree": 0}, "mean_difference": -0.445, "mean_absolute_difference_as_percent_of_the_mean_size": 20.4, "mean_absolute_difference_in_changes_between_members_as_percent_of_their_mean_size": 2.3}, "RPBE against r²SCAN+rVV10": {"on_each_member's_sign": {"agree": 2, "disagree": 0}, "on_each_pair's_order": {"agree": 1, "disagree": 0}, "mean_difference": -0.755, "mean_absolute_difference_as_percent_of_the_mean_size": 34.6, "mean_absolute_difference_in_changes_between_members_as_percent_of_their_mean_size": 2.3}}}, {"quantity": "the reaction energy, in eV", "methods_and_checks": ["Plane-wave PAW DFT on slabs in the DFT code, with no zero-point terms. A learned potential proposed the structures, r²SCAN+rVV10 converged them, and any other method is a single point on those. This sort of step missed our check against measurements. Against 6 measured barriers to the desorption of H₂ from Si, Ge and diamond, and of HCl and HBr from Ge, with zero-point terms added and the lowest of our mechanisms for each, r²SCAN+rVV10 was off by 0.33 eV on average (15% of their mean size), and too high in 4. On the same structures the error was 0.34 eV (15%) in HSE06-D3(BJ), 0.43 eV (19%) in rev-vdW-DF2, 0.49 eV (21%) in RPBE. Of 8 differences over 0.3 eV between those cases, r²SCAN+rVV10 had the right sign in 8, and was off by 0.63 eV (39%) on average. Most of the references rest on desorption peaks with an assumed prefactor, and are uncertain by about 15%. The largest misses, on diamond, are each for one mechanism. RPBE has no dispersion term, so can put a state that dispersion binds, as it does a large adsorbed molecule, far too high. The methods' agreement is therefore also counted without it."], "members": [{"member": "at two neighbouring top atoms (Ge–Cl and Ge–H)", "r²SCAN+rVV10": 2.4, "HSE06-D3(BJ)": 2.42, "rev-vdW-DF2": 1.95, "RPBE": 1.65}, {"member": "at two neighbouring top atoms (Ge–Cl and Sn–H)", "note": "Its own record lists a doubt. One of its states has partly filled levels, and so no true spin state.", "r²SCAN+rVV10": 1.97, "HSE06-D3(BJ)": 2.01, "rev-vdW-DF2": 1.53, "RPBE": 1.21}], "agreement": {"margin": 0.03, "all methods but RPBE": {"on_each_member's_sign": {"agree": 2, "disagree": 0}, "on_each_pair's_order": {"agree": 1, "disagree": 0}}, "all methods": {"on_each_member's_sign": {"agree": 2, "disagree": 0}, "on_each_pair's_order": {"agree": 1, "disagree": 0}}, "HSE06-D3(BJ) against r²SCAN+rVV10": {"on_each_member's_sign": {"agree": 2, "disagree": 0}, "on_each_pair's_order": {"agree": 1, "disagree": 0}, "mean_difference": 0.03, "mean_absolute_difference_as_percent_of_the_mean_size": 1.4, "mean_absolute_difference_in_changes_between_members_as_percent_of_their_mean_size": 4.7}, "rev-vdW-DF2 against r²SCAN+rVV10": {"on_each_member's_sign": {"agree": 2, "disagree": 0}, "on_each_pair's_order": {"agree": 1, "disagree": 0}, "mean_difference": -0.445, "mean_absolute_difference_as_percent_of_the_mean_size": 20.4, "mean_absolute_difference_in_changes_between_members_as_percent_of_their_mean_size": 2.3}, "RPBE against r²SCAN+rVV10": {"on_each_member's_sign": {"agree": 2, "disagree": 0}, "on_each_pair's_order": {"agree": 1, "disagree": 0}, "mean_difference": -0.755, "mean_absolute_difference_as_percent_of_the_mean_size": 34.6, "mean_absolute_difference_in_changes_between_members_as_percent_of_their_mean_size": 2.3}}}]}